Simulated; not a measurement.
{"formula": "K2PbS2", "space_group": "P2_1/c", "property": "spin–orbit splittings at the band edges", "method": {"name": "r²SCAN with spin–orbit coupling", "program": "dft", "known_error": "In our tests on 11 semiconductors with no atom heavier than tellurium, r²SCAN's split-off energies were typically 5% under the measured ones (in Carrier and Wei, arXiv:cond-mat/0403409), while its gaps are usually too narrow, and its spin splittings have had only one test against measurement (Sakano et al., arXiv:1205.3005)."}, "notes": ["The bands, and so the gap, were made self-consistent with spin–orbit coupling, with no atom moved.", "The crystal has an inversion, which with time reversal keeps every level twofold, so no band's spins are split.", "The remaining notes are on the crystal's structure and ground state.", "With spin–orbit coupling a gap in r²SCAN+rVV10 is usually too narrow, so it needn't be nearer the real one than the gap without."], "caution": "The crystal's structure or ground state is in some doubt; see the notes after the results.", "values": {"r²SCAN_gap_without_the_coupling_eV": 1.73, "r²SCAN_gap_with_the_coupling_eV": 1.58, "valence_top_at": "Γ", "conduction_bottom_at": "Γ", "valence_spin_splitting_meV": 0, "valence_spin_splitting_coefficient_α_eV_Å": 0, "conduction_spin_splitting_meV": 0, "conduction_spin_splitting_coefficient_α_eV_Å": 0}, "structure": {"cell": {"a": 10.554, "b": 7.927, "c": 7.704, "beta": 104.45}, "sites": [["K", "4e", 0.0305, 0.2384, 0.0128], ["K", "4e", 0.3139, 0.6528, 0.0063], ["Pb", "4e", 0.3572, 0.1565, 0.9392], ["S", "4e", 0.1468, 0.5343, 0.2838], ["S", "4e", 0.4631, 0.5406, 0.7188]], "relaxed_in": "r²SCAN+rVV10", "starting_structure": "a calculated one from the Open Quantum Materials Database"}, "ground_state": {"method": "r²SCAN+rVV10", "program": "dft", "energy_above_hull_meV_per_atom": 18, "magnetic_order": "none"}, "notes_on_the_results": {"notes": ["Without the coupling, neither edge is a threefold level that lies clear of the other bands, so no split-off energy is given.", "The remaining notes are on the crystal's structure and ground state.", "Spin–orbit coupling narrows the gap in r²SCAN+rVV10 little, if at all. In our tests on such compounds of Pb, Bi or Po, that gap was typically 20 to 30% narrower than HSE06's, which may itself be too wide."]}, "run_times": {"this_property": ["r²SCAN single point (20 atoms, 18 k-points): 23 s on 4 vCPUs (Intel Xeon).", "r²SCAN single point (20 atoms, 60 k-points): 5 s on 16 vCPUs (AMD EPYC).", "r²SCAN single point with band energies (20 atoms, 18 k-points, bands at 68 k-points): 27 s on 16 vCPUs (Intel Xeon).", "r²SCAN single point with band energies (20 atoms, 18 k-points, bands at 5 k-points): 25 s on 4 vCPUs (Intel Xeon).", "r²SCAN+SOC single point with band energies (20 atoms, 18 k-points, with a search for the band edges over many further k-points): 28 s on 16 vCPUs (Intel Xeon).", "Together these used 19 vCPU-minutes."]}}